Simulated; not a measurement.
{"series": "Ions by the loss of X from Ge(NH2)2X, in the gas", "what_changes": "the ligand X", "about": "These values are gathered from the members' own records, and the series may have further members that aren't given here. A pair of members is compared in the methods that have both. The methods disagree on it if two put it in opposite orders, each by more than any stated margin, and it's otherwise too close to tell if one is within that margin. Signs are counted likewise. A percentage is null where the mean size is within the margin. Agreement between methods doesn't show that they're right.", "quantities": [{"quantity": "the threshold at 0 K of dissociative attachment, with the electron on what is lost, in eV", "methods_and_checks": ["A threshold is the least energy that an electron has to bring for the parts at rest, with no barrier or resonance calculated, and a negative one means that the step gives out energy. Single points in PySCF, in a triple-zeta basis with diffuse functions (quadruple zeta for CCSD(T)), on ωB97X-D3(BJ) structures, with a shared spin–orbit shift and, unless the value is vertical, zero-point energy. A member may never have been made. Each ion has the lowest form that any start reached. Other isomers weren't searched for, and may lie lower. Thresholds of attachment aren't checked against measurements."], "members": [{"member": "e⁻ + GeH(NH2)2 → Ge(NH2)2 + H⁻ (X = H)", "ωB97M-V": 0.35, "PBE0-D3(BJ)": 0.62, "r²SCAN-D4": 0.62, "B2GP-PLYP-D3(BJ)": 0.6, "CCSD(T)": 0.44}, {"member": "e⁻ + GeMe(NH2)2 → Ge(NH2)2 + CH3⁻ (X = Me)", "ωB97M-V": 0.92, "PBE0-D3(BJ)": 1.17, "r²SCAN-D4": 1.14, "B2GP-PLYP-D3(BJ)": 1.04, "CCSD(T)": 0.95}, {"member": "e⁻ + GeF(NH2)2 → Ge(NH2)2 + F⁻ (X = F)", "ωB97M-V": -0.12, "PBE0-D3(BJ)": 0.05, "r²SCAN-D4": 0.15, "B2GP-PLYP-D3(BJ)": -0.09, "CCSD(T)": -0.08}, {"member": "e⁻ + GeCl(NH2)2 → Ge(NH2)2 + Cl⁻ (X = Cl)", "ωB97M-V": -1.61, "PBE0-D3(BJ)": -1.38, "r²SCAN-D4": -1.35, "B2GP-PLYP-D3(BJ)": -1.52, "CCSD(T)": -1.56}, {"member": "e⁻ + Ge(NH2)3 → Ge(NH2)2 + NH2⁻ (X = NH2, amido)", "ωB97M-V": 0.72, "PBE0-D3(BJ)": 0.96, "r²SCAN-D4": 0.96, "B2GP-PLYP-D3(BJ)": 0.79, "CCSD(T)": 0.72}], "agreement": {"margin": 0.05, "all methods": {"on_each_member's_sign": {"agree": 4, "disagree": 1}, "on_each_pair's_order": {"agree": 10, "disagree": 0}}, "PBE0-D3(BJ) against ωB97M-V": {"on_each_member's_sign": {"agree": 4, "disagree": 0, "too_close_to_tell": 1}, "on_each_pair's_order": {"agree": 10, "disagree": 0}, "mean_difference": 0.232, "mean_absolute_difference_as_percent_of_the_mean_size": 31.2, "mean_absolute_difference_in_changes_between_members_as_percent_of_their_mean_size": 3.7}, "r²SCAN-D4 against ωB97M-V": {"on_each_member's_sign": {"agree": 4, "disagree": 1}, "on_each_pair's_order": {"agree": 10, "disagree": 0}, "mean_difference": 0.252, "mean_absolute_difference_as_percent_of_the_mean_size": 33.9, "mean_absolute_difference_in_changes_between_members_as_percent_of_their_mean_size": 2.2}, "B2GP-PLYP-D3(BJ) against ωB97M-V": {"on_each_member's_sign": {"agree": 5, "disagree": 0}, "on_each_pair's_order": {"agree": 10, "disagree": 0}, "mean_difference": 0.112, "mean_absolute_difference_as_percent_of_the_mean_size": 15.1, "mean_absolute_difference_in_changes_between_members_as_percent_of_their_mean_size": 8.3}, "CCSD(T) against ωB97M-V": {"on_each_member's_sign": {"agree": 5, "disagree": 0}, "on_each_pair's_order": {"agree": 10, "disagree": 0}, "mean_difference": 0.042, "mean_absolute_difference_as_percent_of_the_mean_size": 5.6, "mean_absolute_difference_in_changes_between_members_as_percent_of_their_mean_size": 3.4}}}, {"quantity": "the threshold at 0 K of dissociative ionisation, in eV", "methods_and_checks": ["A threshold is the least energy that an electron has to bring for the parts at rest, with no barrier or resonance calculated, and a negative one means that the step gives out energy. Single points in PySCF, in a triple-zeta basis with diffuse functions (quadruple zeta for CCSD(T)), on ωB97X-D3(BJ) structures, with a shared spin–orbit shift and, unless the value is vertical, zero-point energy. A member may never have been made. Each ion has the lowest form that any start reached. Other isomers weren't searched for, and may lie lower. The check that follows covers only the members that are marked as within it. On 16 measured thresholds of dissociative ionisation (of halomethanes, three hydrides and three carbonyls), ωB97M-V is off by a mean of 0.25 eV (2.1%), which passes the limit of 3% that was set beforehand, as do its trends."], "members": [{"member": "e⁻ + GeH(NH2)2 → Ge(NH2)2⁺ + H + 2 e⁻ (X = H)", "ωB97M-V": 9.8, "PBE0-D3(BJ)": 9.75, "r²SCAN-D4": 9.8, "B2GP-PLYP-D3(BJ)": 9.76, "CCSD(T)": 9.89}, {"member": "e⁻ + GeMe(NH2)2 → Ge(NH2)2⁺ + CH3 + 2 e⁻ (X = Me)", "ωB97M-V": 9.66, "PBE0-D3(BJ)": 9.64, "r²SCAN-D4": 9.51, "B2GP-PLYP-D3(BJ)": 9.64, "CCSD(T)": 9.74}, {"member": "e⁻ + GeF(NH2)2 → Ge(NH2)2⁺ + F + 2 e⁻ (X = F)", "ωB97M-V": 11.9, "PBE0-D3(BJ)": 11.81, "r²SCAN-D4": 11.94, "B2GP-PLYP-D3(BJ)": 11.9, "CCSD(T)": 12.0}, {"member": "e⁻ + GeCl(NH2)2 → Ge(NH2)2⁺ + Cl + 2 e⁻ (X = Cl)", "ωB97M-V": 10.66, "PBE0-D3(BJ)": 10.68, "r²SCAN-D4": 10.71, "B2GP-PLYP-D3(BJ)": 10.63, "CCSD(T)": 10.69}, {"member": "e⁻ + Ge(NH2)3 → Ge(NH2)2⁺ + NH2 + 2 e⁻ (X = NH2, amido)", "ωB97M-V": 10.08, "PBE0-D3(BJ)": 10.04, "r²SCAN-D4": 9.98, "B2GP-PLYP-D3(BJ)": 10.08, "CCSD(T)": 10.17}], "agreement": {"margin": 0.05, "all methods": {"on_each_member's_sign": {"agree": 5, "disagree": 0}, "on_each_pair's_order": {"agree": 10, "disagree": 0}}, "PBE0-D3(BJ) against ωB97M-V": {"on_each_member's_sign": {"agree": 5, "disagree": 0}, "on_each_pair's_order": {"agree": 10, "disagree": 0}, "mean_difference": -0.036, "mean_absolute_difference_as_percent_of_the_mean_size": 0.4, "mean_absolute_difference_in_changes_between_members_as_percent_of_their_mean_size": 4.7}, "r²SCAN-D4 against ωB97M-V": {"on_each_member's_sign": {"agree": 5, "disagree": 0}, "on_each_pair's_order": {"agree": 10, "disagree": 0}, "mean_difference": -0.032, "mean_absolute_difference_as_percent_of_the_mean_size": 0.7, "mean_absolute_difference_in_changes_between_members_as_percent_of_their_mean_size": 10.1}, "B2GP-PLYP-D3(BJ) against ωB97M-V": {"on_each_member's_sign": {"agree": 5, "disagree": 0}, "on_each_pair's_order": {"agree": 10, "disagree": 0}, "mean_difference": -0.018, "mean_absolute_difference_as_percent_of_the_mean_size": 0.2, "mean_absolute_difference_in_changes_between_members_as_percent_of_their_mean_size": 2.1}, "CCSD(T) against ωB97M-V": {"on_each_member's_sign": {"agree": 5, "disagree": 0}, "on_each_pair's_order": {"agree": 10, "disagree": 0}, "mean_difference": 0.078, "mean_absolute_difference_as_percent_of_the_mean_size": 0.7, "mean_absolute_difference_in_changes_between_members_as_percent_of_their_mean_size": 2.8}}}]}